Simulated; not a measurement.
{"formula": "BaLuF5", "space_group": "C2/c", "property": "band gap", "method": {"name": "HSE06, without phonons or spin–orbit coupling, but for the values that name the coupling", "program": "dft"}, "notes": ["The change that spin–orbit coupling makes to the gap is from HSE06 made self-consistent with it.", "The remaining notes are on the crystal's structure and ground state.", "r²SCAN puts Lu's filled 4f levels above fluorine's 2p band, so a fluoride's gap can be too narrow in r²SCAN. In our tests two Lu fluorides' gaps lay 1.2 to 1.3 eV under those with Y in place of Lu, against 0.2 to 0.3 in HSE06."], "values": {"band_gap_eV": 9.5, "gap_type": "direct", "valence_top_at": "Γ", "conduction_bottom_at": "Γ", "least_direct_gap_eV": 9.5, "band_gap_with_spin_orbit_eV": 9.46, "least_direct_gap_with_spin_orbit_eV": 9.46}, "structure": {"cell": {"a": 4.401, "b": 15.986, "c": 5.796, "beta": 92.53}, "sites": [["Ba", "4e", 0, 0.1713, 0.25], ["Lu", "4e", 0, 0.4267, 0.25], ["F", "4e", 0, 0.8832, 0.25], ["F", "8f", 0.0114, 0.3179, 0.013], ["F", "8f", 0.2268, 0.4673, 0.5906]], "relaxed_in": "r²SCAN", "starting_structure": "a guess, made by putting other elements into another crystal's structure, and relaxing or resizing it with learned potentials"}, "ground_state": {"method": "r²SCAN", "program": "dft", "energy_above_hull_meV_per_atom": 0, "band_gap_eV": 7.71, "magnetic_order": "none"}, "notes_on_the_results": {"on_the_method": {"known_error": "In our tests on 19 halides to which it gave over 6 eV, HSE06 was 2 eV narrower than the measured gap on average."}}, "run_times": {"this_property": ["HSE06 single point with band energies (14 atoms, 36 k-points, bands at 6 k-points): 26 s on 16 vCPUs (Intel Xeon).", "r²SCAN+SOC single point with band energies (14 atoms, 36 k-points, with a search for the band edges over many further k-points): 18 s on 16 vCPUs (Intel Xeon).", "HSE06+SOC single point with band energies (14 atoms, 36 k-points, bands at 1 k-point): 3.5 min on 16 vCPUs (Intel Xeon).", "Together these used 68 vCPU-minutes."]}}